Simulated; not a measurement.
{"formula": "ScHf2Zr8", "space_group": "P-1", "property": "electric field gradients and quadrupole couplings", "method": {"name": "r²SCAN", "program": "dft", "known_error": "In our tests on 74 crystals, 83 quadrupole couplings of various elements lay typically 10% from the measured ones, and within 25% four times in five, though small ones can be far off."}, "notes": ["The gradients are for atoms at rest. Vzz is the tensor's principal value of largest size. A coupling is the size of eQVzz/h, for the isotope's tabulated quadrupole moment Q (Stone, IAEA, INDC(NDS)-0833, 2021). A site's number counts its element's sites in the structure's order.", "Spin–orbit coupling is left out, which can move the gradients at and beside Hf. In our tests it moved some heavy elements' by next to nothing, and Bi's in Bi₂Se₃ by over half."], "caution": "Some of these results are doubtful; see the notes after them.", "structure": {"cell": {"a": 5.377, "b": 5.76, "c": 8.512, "alpha": 92.32, "beta": 102.1, "gamma": 93.38}, "sites": [["Sc", "1a", 0, 0, 0], ["Hf", "2i", 0.4654, 0.3063, 0.1097], ["Zr", "2i", 0.0059, 0.468, 0.8204], ["Zr", "2i", 0.1638, 0.1041, 0.38], ["Zr", "2i", 0.2811, 0.6336, 0.5309], ["Zr", "2i", 0.4235, 0.1728, 0.7465]], "relaxed_in": "r²SCAN", "starting_structure": "a calculated one from the Alexandria database"}, "values": {"sites": {"Sc": {"Vzz_1e21_V_per_m2": -1.67, "asymmetry": 0.88, "Vzz_axis": "at 49° to its shortest bond (to Hf)", "isotope": "45Sc", "quadrupole_coupling_size_MHz": 8.9, "highest_NQR_line_MHz": 1.75}, "Hf": {"Vzz_1e21_V_per_m2": -8.4, "asymmetry": 0.51, "isotope": "177Hf", "quadrupole_coupling_size_MHz": 684, "highest_NQR_line_MHz": 143}, "Zr1": {"Vzz_1e21_V_per_m2": -3.93, "asymmetry": 0.48, "isotope": "91Zr", "quadrupole_coupling_size_MHz": 16.7, "highest_NQR_line_MHz": 4.82}, "Zr2": {"Vzz_1e21_V_per_m2": 4.49, "asymmetry": 0.24, "isotope": "91Zr", "quadrupole_coupling_size_MHz": 19.1, "highest_NQR_line_MHz": 5.67}, "Zr3": {"Vzz_1e21_V_per_m2": -4.02, "asymmetry": 0.83, "isotope": "91Zr", "quadrupole_coupling_size_MHz": 17.1, "highest_NQR_line_MHz": 4.65}, "Zr4": {"Vzz_1e21_V_per_m2": -3.57, "asymmetry": 0.45, "isotope": "91Zr", "quadrupole_coupling_size_MHz": 15.2, "highest_NQR_line_MHz": 4.4}}}, "ground_state": {"method": "r²SCAN", "program": "dft", "energy_above_hull_meV_per_atom": 117, "magnetic_order": "none"}, "notes_on_the_results": {"notes": ["At Hf, Zr1, Zr2, Zr3 and Zr4, a coarser mesh of k-points may change the gradient by up to a quarter, or by 0.04 × 10²¹ V/m² where it is small.", "Where the asymmetry is near 1, Vzz's sign and axis say little."]}, "run_times": {"this_property": ["r²SCAN single point with electric field gradients, 2 runs (11 atoms): 54 s (378 k-points) and 1.7 min (768 k-points) on 16 vCPUs (Intel Xeon)."]}}